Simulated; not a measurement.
{"step": "Ti(N(CH3)2)2Cl2* → Ti(N(CH3)2)2Cl* + Cl*", "face": "C49-TiSi₂(021)", "about": "Part of a network of reactions for the thermal atomic layer deposition of TiSi2 on itself. The slab was cut from the crystal at rev-vdW-DF2's lattice (a = 3.537, b = 13.585, c = 3.572 Å), and is 8.6 Å thick, with its lowest 56% of atoms held and Si outermost. In rev-vdW-DF2 it had the lowest surface energy, by only 0.1%, of 34 endings of 9 low-index faces that aren't polar, each in its smallest cell, at chemical potentials midway between those of the film's equilibria with its two neighbouring solids. In rev-vdW-DF2's tests of this slab with Cl, CO and an adatom, a finer k-mesh than the energies' moved an energy of adsorption by up to 0.010 eV (0.7%), a wider cell (where the site was the same) by 0.01 eV (0.8%), and more held layers by 0.04 eV (3.3%), where the percentages are of those energies' mean size. By rev-vdW-DF2's static energies this ending would take up more Si even at the film's Si-poor limit, so a lone fragment here binds to a face that would probably be partly covered. The solid TiSi2 of a cycle's reactions is the usual form, against which this one's static energy is -0.015 eV an atom in rev-vdW-DF2. The film is taken to be this form of the crystal, though it may grow in another, or be amorphous.", "method": "Plane-wave PAW DFT in our DFT code. rev-vdW-DF2 made the structures and vibrations, from starts that learned potentials proposed, and r²SCAN+rVV10, optB88-vdW and RPBE are single points on those structures. optB88-vdW is close kin to rev-vdW-DF2, so their agreement shows little, and RPBE has no dispersion, so it binds large fragments too weakly. A star marks what is adsorbed. Each fragment is alone in its cell on a clean face, where a film that grows is crowded and rough. Energies are electronic, with no zero-point energy unless they say so. The slab is Ti30Si60, with its lowest 50 atoms held, in a cell of 1.36 nm² by 25 Å, with a dipole correction. Its k-mesh is 2×2 shifted for structures and 3×3 for energies, which are extrapolated from a Gaussian smearing of 0.2 eV. Each energy had a search for lower electronic states. rev-vdW-DF2's also tested for a magnet, and the other methods have spin only where it found one. Wavenumbers are with the slab held still, so by the reduced mass the stretch of a bond to one of its atoms is too low, by up to about half where that atom is much the lighter. Reactants and products are each at their lowest found, and apart, from runs that aren't among those timed here. For a metal complex that any cycle doses, a whole silane, H2, O2, O3 and N2O, that is only among the forms in which it lands from the gas. Free molecules and solids were relaxed in rev-vdW-DF2 too, in cells and meshes of their own, and each method has one cutoff for them and the slab. Atoms count as bonded within 1.22 times the sum of their covalent radii plus 0.1 Å, and hollows of different stacking aren't told apart.", "search": "The learned potential PET-MAD began 18 scans and 40 guesses with the bonds half made, and refined the lowest, which it also tried at 24 other places. Another learned potential climbed from 32 copies of the lowest tops. DFT tried 3 of the lowest paths, and a lower one may exist. Moves between sites and conformers are taken to be faster than the step. One calculator jumped between all these structures, which is the likely cause of any warning on its trajectory's energy.", "known_errors": ["Against 15 barriers of small molecules on Ru, Rh, Ir and NiAl, derived from measurements (three are those of functionals that match molecular beams, one of them RPBE), the mean absolute error was 0.41 eV (46% of the mean size) in rev-vdW-DF2, 0.50 (55%) in r²SCAN+rVV10, 0.35 (39%) in optB88-vdW and 0.16 (18%) in RPBE. On average rev-vdW-DF2 put the 7 from the gas 0.56 eV (77%) too low, the 5 splittings on the surface 0.29 eV (31%) too low and the 3 recombinations 0.28 eV (22%) too high. In rev-vdW-DF2, 29 differences between them of over 0.2 eV (0.87 on average) were 58% off, and 86% had the right sign. So rev-vdW-DF2 missed our pass mark (0.2 eV and 25%, with differences under 50% off and 85% right in sign). RPBE met it. Trends between faces are barely tested. No measured case had a halogen, a precursor or a large ligand, or was on Mo or a silicide.", "In all 26 whole reactions that were checked against tabulated enthalpies (of metal halides, carbonyls and RuO₄), all four methods put the way from the gaseous precursor to the film too far uphill, by a mean 1.6 to 1.9 eV a molecule (47% to 57% of the mean size). Their spread doesn't show this error, and how it's shared among the steps is unknown.", "A random 162 steps were searched again on PET-MAD alone, about three times as hard and from another seed. In rev-vdW-DF2 its top was over 0.1 eV lower (about 14% of a typical barrier) in 24, and that much higher in 11. Only 10 of the lower ones were converged saddles that lead to the products, and those were at most 0.5 eV lower.", "As a test of the program alone, VASP made r²SCAN+rVV10 single points on the same structures for 1099 steps of smaller fragments without spin. Its barriers differed from our DFT code's by a mean 0.004 eV (0.6% of their mean size), and by at most 0.03."], "outcome": "On the lowest proposed path DFT found no saddle, and its start relaxed straight to the products. The top is no stationary point: DFT relaxed it with its reacting coordinates held where PET-MAD's path was highest, and with springs on any other bond within the adsorbate that was about to part.", "top_above_the_reactants_eV": {"r²SCAN+rVV10": 0.03, "RPBE": 0.27}, "top_above_the_free_molecule_eV": {"r²SCAN+rVV10": -1.86, "optB88-vdW": -1.53, "RPBE": 0.59, "signs": "differ, but only by RPBE's"}, "reaction_energy_eV": {"rev-vdW-DF2": -0.4, "r²SCAN+rVV10": -0.47, "optB88-vdW": -0.37, "RPBE": -0.34, "range": "0.13 eV, 33% of their mean size (0.10 eV without RPBE)", "signs": "agree"}, "rates": {"about": "By transition-state theory, at kT/h over the highest in free energy of the top and the two sides, with no tunnelling, diffusion or count of equivalent paths. Where two fragments meet, a constant is per site, and is to be multiplied by both coverages. The adsorbate's atoms vibrate harmonically on a rigid slab, with imaginary modes and those under 50 cm⁻¹ raised to that, which understates the entropy of what is loosely bound.", "°C": [200, 300, 400], "forward": {"rev-vdW-DF2_zero_point_change_to_the_top_eV": 0.01, "rev-vdW-DF2_prefactor_over_the_top_at_300_°C_per_s": "1.7e+12", "log10_rate_constant_per_s": {"rev-vdW-DF2": [10.8, 11.0, 11.2], "r²SCAN+rVV10": [11.9, 11.9, 12.0], "optB88-vdW": [10.8, 11.0, 11.2], "RPBE": [9.3, 9.8, 10.2], "range": [2.6, 2.1, 1.8], "range_without_RPBE": [1.1, 0.9, 0.8]}}, "backward": {"rev-vdW-DF2_zero_point_change_to_the_top_eV": 0.0, "rev-vdW-DF2_prefactor_over_the_top_at_300_°C_per_s": "2.3e+12", "log10_rate_constant_per_s": {"rev-vdW-DF2": [6.7, 7.7, 8.4], "r²SCAN+rVV10": [7.1, 8.0, 8.7], "optB88-vdW": [7.0, 8.0, 8.6], "RPBE": [5.9, 7.0, 7.8], "range": [1.2, 1.0, 0.9], "range_without_RPBE": [0.4, 0.3, 0.3]}}, "from_the_gas": {"about": "Of an ideal gas that is trapped at every collision, and then either leaves or takes this step, on 15 sites a nm².", "collisions_per_site_and_s_at_10_Pa": [5600.0, 5100.0, 4700.0], "log10_chance_per_collision": {"rev-vdW-DF2": [0.0, 0.0, 0.0], "r²SCAN+rVV10": [0.0, 0.0, 0.0], "optB88-vdW": [0.0, 0.0, 0.0], "RPBE": [-16.1, -14.7, -13.8], "range": [16.1, 14.7, 13.8], "range_without_RPBE": [0.0, 0.0, 0.0]}}}, "in_rev-vdW-DF2": {"apart": {"Ti(N(CH3)2)2Cl2*": "Ti to 2 Si and 1 Ti; N to 1 Si (×2); Cl to 1 Si and 1 Ti", "Ti(N(CH3)2)2Cl*": "Ti to 4 Si and 2 Ti; N to 1 Si (×2)", "Cl*": "Cl to 1 Si and 1 Ti"}, "along_the_path": {"top": {"eV_against_the_top_on_the_structures_mesh": 0.0, "parting_Ti1–Cl21_Å": 2.82, "bonded": "Ti to 4 Si and 1 Ti; N to 1 Si (×2); Cl to 1 Si"}, "after": {"eV_against_the_top_on_the_structures_mesh": -0.24, "parting_Ti1–Cl21_Å": 3.89, "bonded": "Ti to 3 Si and 1 Ti; N to 1 Si (×2); Cl to 1 Si and 1 Ti"}}, "at_the_top": {"bonds_to_the_slab_Å": {"Ti1–Si(s)": [2.6, 2.85, 2.87, 3.07], "Ti1–Ti(s)": [2.83], "N6–Si(s)": [1.86], "N15–Si(s)": [1.83], "Cl21–Si(s)": [2.2]}, "own_bonds_Å": {"Ti1–N6": 2.21, "C2–N6": 1.49, "N6–C7": 1.48, "Ti1–N15": 2.32, "C11–N15": 1.49, "N15–C16": 1.48, "Ti1–Cl20": 2.32, "Ti1–Cl21": 2.82}, "bader_charge_e": -1.23, "bader_charges_e": {"Ti1": 1.53, "C2": 0.28, "N6": -1.39, "C7": 0.29, "C11": 0.28, "N15": -1.4, "C16": 0.27, "Cl20": -0.61, "Cl21": -0.73}, "work_function_eV": {"clean": 4.95, "with_it": 4.58}, "d_band_centre_of_the_bonded_atoms_when_clean_eV": 1.01, "largest_move_of_a_slab_atom_Å": 0.39, "wavenumbers_cm-1": "42i 49 73 82 93 123 141 158 171 182 186 195 218 249 259 262 264 267 277 288 291 300 350 438 444 507 528 879 896 999 1005 1068 1071 1088 1090 1127 1129 1198 1202 1376 1379 1403 1406 1414 1420 1427 1427 1437 1440 1445 1451 2899 2901 2912 2916 2967 2983 2991 2995 3002 3026 3029 3034", "structure_Å": "Ti1 0.00 0.00 1.43; C2 -0.70 -2.77 2.64; H3 -1.67 -2.51 2.19; H4 -0.69 -2.43 3.68; H5 -0.58 -3.87 2.60; N6 0.42 -2.12 1.91; C7 1.69 -2.44 2.59; H8 1.76 -3.53 2.74; H9 2.55 -2.11 2.00; H10 1.71 -1.94 3.57; C11 -1.43 2.74 2.16; H12 -2.30 2.18 1.79; H13 -1.31 2.55 3.23; H14 -1.61 3.82 1.99; N15 -0.20 2.32 1.45; C16 0.91 3.13 2.01; H17 1.83 3.00 1.43; H18 0.62 4.20 2.00; H19 1.10 2.83 3.05; Cl20 -0.20 0.23 3.73; Cl21 2.76 0.57 1.55; Ti(s) 0.01 -0.23 -1.39; Si(s) -0.30 2.18 -0.37; Si(s) 2.38 -0.15 -0.50; Si(s) -2.27 -0.16 0.17; Si(s) 0.33 -2.51 0.09"}}, "notes": ["In RPBE the reactant lies above the free molecule at this structure, so that method's rates here mean little."], "run_times": ["a search for a fragment's poses with the learned potential PET-MAD (111 atoms): 1,266 s on 16 vCPUs (AMD EPYC).", "a search for a step's saddles with the learned potential PET-MAD (111 atoms): 594 s on 16 vCPUs (Intel Xeon).", "rev-vdW-DF2 search for a saddle and its ends in our DFT code, with the learned potential PET-MAD choosing the steps, 2 runs (111 atoms): 436 to 887 s each on 16 vCPUs (AMD EPYC).", "rev-vdW-DF2 relaxation of a slab in our DFT code (90 atoms): 52 s on 16 vCPUs (Intel Xeon).", "rev-vdW-DF2 single point on a slab in our DFT code, with a search for lower electronic states, 3 runs (90 to 111 atoms): 31 to 283 s each on 16 vCPUs (AMD EPYC, Intel Xeon).", "r²SCAN+rVV10 single point on a slab in our DFT code, with a search for lower electronic states, 2 runs (90 to 111 atoms): 119 to 177 s each on 16 vCPUs (AMD EPYC).", "optB88-vdW single point on a slab in our DFT code, with a search for lower electronic states, 2 runs (90 to 111 atoms): 33 to 64 s each on 16 vCPUs (AMD EPYC).", "RPBE single point on a slab in our DFT code, with a search for lower electronic states, 2 runs (90 to 111 atoms): 44 to 46 s each on 16 vCPUs (AMD EPYC).", "searches for saddles and their ends with a learned potential, and not DFT (111 atoms): 28 s on one shared H100.", "rev-vdW-DF2 force constants of an adsorbate by finite differences in our DFT code, 4 runs (111 atoms): 553 to 1,557 s each on 16 vCPUs (AMD EPYC, Intel Xeon)."]}